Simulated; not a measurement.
{"formula": "InNbO4", "space_group": "P2/c", "property": "point defect", "of": {"defect": "interstitial Nb"}, "method": {"name": "r²SCAN supercell at one k-point, searched from several starting structures in PBEsol, relaxed in VASP, given its energies by single points in our DFT code, corrected for its size, and set against HSE06's band edges, with VASP's changes of energy in a larger supercell of 240 atoms", "program": "VASP 6.6.1 for the supercells' structures, with our DFT code for their energies, our DFT code for the band edges and the permittivity, and pydefect 0.10.1 for the correction", "known_error": "This sort of defect wasn't checked systematically, but donors' levels deeper than 0.1 eV were 0.4 eV from measured ones on average, and anion vacancies' 0.6 eV; formation energies were 0.5 eV off for Schottky and Frenkel pairs, nearly all in halides, and a like calculation of neutral oxygen vacancies was 0.8 eV off; those tests had no larger supercell. All those tests but the oxygen vacancies' had VASP's energies for the supercells, and not our DFT code's. The cells weren't relaxed again in our DFT code, which would usually change the energies only slightly. A capture's relaxation and emission peak are more sensitive to that."}, "notes": ["Charges from +5 to −1 were calculated, in a supercell of 96 atoms whose images lie 11.3 Å apart. There, at one mean-value k-point, away from Γ, VASP relaxed 38 defect structures with PBEsol, and then, with r²SCAN, the best at each charge that the defect held. A relaxation stops, often at its first step in the second functional, once it is predicted to gain under 4 meV more in the first or 8 meV in the second, and that gain is counted. One that runs out of steps may have up to 50 meV left. The size correction (after Kumagai and Oba) uses a static permittivity of 16 to 26 by axis.", "The remaining notes are on the crystal's structure and ground state.", "In a wide-gap oxide of Ti, V, Nb, Ta, Mo or W, the gap in r²SCAN is typically 0 to 15% below the measured edge of absorption, by our tests."], "caution": "Some of these results are doubtful; see the notes after them.", "structure": {"cell": {"a": 4.858, "b": 5.798, "c": 5.153, "beta": 91.02}, "sites": [["In", "2e", 0, 0.1811, 0.25], ["Nb", "2f", 0.5, 0.6782, 0.25], ["O", "4g", 0.2403, 0.1188, 0.5985], ["O", "4g", 0.2851, 0.3974, 0.0615]], "relaxed_in": "r²SCAN", "starting_structure": "a measured one from the Crystallography Open Database"}, "values": {"host_band_gap_eV": 4.8, "stable_charges": [5, 4, 3, 2, 1, 0, -1], "transition_levels": [{"charges": "+5/+4", "above_valence_band_eV": 2.88, "below_conduction_band_eV": 1.92}, {"charges": "+4/+3", "above_valence_band_eV": 3.12, "below_conduction_band_eV": 1.69}, {"charges": "+3/+2", "above_valence_band_eV": 3.18, "below_conduction_band_eV": 1.63}, {"charges": "+2/+1", "above_valence_band_eV": 3.58, "below_conduction_band_eV": 1.23}, {"charges": "+1/0", "above_valence_band_eV": 4.06, "below_conduction_band_eV": 0.74}, {"charges": "0/-1", "above_valence_band_eV": 4.28, "below_conduction_band_eV": 0.53}], "formation_energy_with_fermi_level_at_valence_band_top_eV": {"+5": -12.89, "+4": -10.01, "+3": -6.89, "+2": -3.72, "+1": -0.14, "0": 3.93, "-1": 8.21}, "formation_energy_with_fermi_level_in_mid_gap_eV": -0.88, "growth_for_these_energies": {"favours_the_defect": "most", "chemical_potentials_from_elements_at_0_K_eV": {"Nb": -1.88}, "in_equilibrium_with": ["elemental In", "solid Nb₁₂O₂₉ from the Materials Project"]}, "opposite_growth": {"chemical_potentials_from_elements_at_0_K_eV": {"Nb": -7.68}, "in_equilibrium_with": ["O₂ gas at 1000 K and 1 bar", "solid In₂O₃ from the Materials Project"], "adds_to_formation_energy_eV": 5.8}, "unpaired_electrons": {"+5": 0, "+4": 1, "+3": null, "+2": 1, "+1": null, "0": 1, "-1": 0}, "capture_of_a_carrier": {"charge_before": 4, "captures": "hole", "zero_phonon_line_eV": 2.88, "relaxation_energy_eV": 1.16, "mean_phonon_energy_meV": 63, "huang_rhys_factor": 18.4, "classical_barrier_to_nonradiative_capture_eV": 0.64, "emission_peak_if_radiative_eV": 1.72, "emission_width_at_300_K_eV": 0.7}}, "ground_state": {"method": "r²SCAN", "program": "our DFT code", "energy_above_hull_meV_per_atom": 0, "magnetic_order": "none"}, "notes_on_the_results": {"notes": ["Aligned by the mean electrostatic potential, HSE06's valence-band top lies 0.73 eV below r²SCAN's, and its conduction-band bottom 0.35 eV above r²SCAN's, whose gap is 3.73 eV with the supercell's settings. Unless it is said below, a deep level stays put while those edges move, so its depth changes by that edge's shift.", "The formation energies and levels are from single points in our DFT code with r²SCAN, at the same k-point, on the structures that VASP relaxed: the perfect cell's and the defect's at charges of +5, +4, +3, +2, +1, 0 and −1. The elements' energies are our DFT code's too, as the chemical potentials are. The structures, the spins, the orbitals that decide which states count, the changes in the larger supercell and the relaxation that follows a capture are VASP's. So are r²SCAN's own gap and band edges above, and the energy by which the perfect crystal traps a carrier, which therefore compares only roughly with the energies here.", "With r²SCAN, VASP also relaxed the states that are stable or nearly so in a larger supercell, of 240 atoms whose images lie 15.5 Å apart, and corrected them likewise. That changed their energies by +0.06 eV at +5, +0.05 eV at +4, +0.02 eV at +3, −0.03 eV at +2, −0.07 eV at +1, −0.11 eV at 0 and −0.14 eV at −1. The results include those changes, while the structures, the relaxation that follows a capture and any other state's energy are the first cell's. Counting from the valence-band top, the first cell alone gave (+5/+4) at 2.90 eV; (+4/+3) at 3.14 eV; (+3/+2) at 3.23 eV; (+2/+1) at 3.62 eV; (+1/0) at 4.10 eV; (0/−1) at 4.31 eV.", "At a charge of +3, with two unpaired electrons and 84% of the atoms' spin on three Nb, it has 6 O at 1.99 to 2.14 Å. At a charge of +2, with one unpaired electron and 82% of the atoms' spin on two Nb, it has 6 O at 2.01 to 2.16 Å. At a charge of +4, with one unpaired electron and 78% of the atoms' spin on two Nb, it has 6 O at 1.97 to 2.11 Å. At a charge of +1, it has 6 O at 2.03 to 2.24 Å. At a charge of +5, it has 6 O at 1.91 to 2.08 Å.", "From its element at 0 K, whatever else that would form, it costs 1.88 eV less.", "At a charge of +4 the defect can capture a hole from the valence-band top, which frees 2.88 eV. The atoms then move, by 2.7 amu^½ Å in mass-weighted distance, and give 1.16 eV to phonons, so the emission peaks at 1.72 eV. Of that relaxation, 0.33 eV is the correction for the cell's size, mostly for the ions' polarisation beyond it. The motion and its forces are only those within the cell. By the forces that set off that motion, the phonons' mean energy is 63 meV, and so the Huang–Rhys factor is 18. That makes the band 0.64 eV wide at half its height in the cold, and 0.70 eV at 300 K. The two states' parabolas cross 0.64 eV up, which is the classical barrier to capture without light. Any error in HSE06's gap passes into these energies. Stiff modes rule the phonons' mean energy, so the Huang–Rhys factor is a lower bound. This isn't the light of a transition within Nb's own d or f shells, which wasn't calculated. The hole is taken from its band's edge, though by this method it first traps itself in this crystal, by 0.57 eV, which would lower the zero-phonon line by as much. In our tests in GaN, this method's emission peaks were 0.15 to 0.9 eV too low.", "Where Nb has a partly filled d or f shell, its levels are less sure, since r²SCAN misplaces such a shell. The spin isn't settled, since in the first supercell, with no unpaired electrons the charge of +3 lies only about 0.02 eV higher than with two; and with two unpaired electrons the charge of +1 lies only about 0.11 eV higher than with none. At a charge of +5 the correction for the cell's size is 2.9 eV. It takes the charge as a point, and hasn't been tested here at so high a charge, so what rests on that state is less sure than usual.", "O₂ is taken as no richer than at 1000 K and 1 bar, and all else is at 0 K. With the Fermi level less than 2.58 eV above the valence-band top its energy is below zero, so it would form until it had pushed the Fermi level back.", "The size correction reaches 2.9 eV in the first supercell, so the energy at a charge of +5 and +4 is less sure. The charges +4, +3 and 0 are stable by 0.12 eV at most, which is within this method's error, so they may not all be stable. Its structure at a charge of 0 and −1 isn't described here, and may differ by bonds that are broken or made. Each charge's spin was chosen at a k-point that splits degenerate levels, and in PBEsol unless another came close there, so a higher one may be the true one. Only its likeliest places were calculated, so a lower one may have been missed. Only the nearest neighbours are listed, so longer bonds may be left out. In such a compound of Nb, HSE06's gap may be too wide as well as too narrow, and the levels' depths err with it. The edges' error also passes into the formation energies of charged states, and of those with a shallow or localised carrier."]}, "run_times": {"this_property": ["Our DFT code, r²SCAN single point, 9 runs: from 4 s (12 atoms, 72 k-points) to 1.9 min (97 atoms, 1 k-point, spin-polarised, charged cell) on 4 vCPUs, summing to 11 min.", "Our DFT code, HSE06 single point with band energies (12 atoms, 36 k-points, bands at 12 k-points): 70 s on 16 vCPUs (AMD EPYC).", "Our DFT code, r²SCAN single point with band energies (12 atoms, 128 k-points, bands at 4 k-points): 10 s on 4 vCPUs (AMD EPYC).", "Our DFT code, r²SCAN DFPT Γ-point phonons, permittivity and Born charges with their ground state (12 atoms, 72 k-points, further k-points of its own for the field's response): 79 s on 4 vCPUs (Intel Xeon Platinum 8375C).", "pydefect, finite-size charge corrections, 53 runs: 2 to 4 s each on 4 vCPUs, summing to 2.4 min.", "Its runs, timed or not, include those on the perfect crystal, and any on an element, but not those behind its hull of competing phases."]}}